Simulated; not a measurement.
{"molecule": "Ru(EtCp)Et(CO)", "what": "The cross section and rate for the ionisation of carbonyl(ethyl)(ethylcyclopentadienyl)ruthenium by electrons, with its polarisability, in the gas", "formula": "C10H14ORu", "ligands": {"EtCp": "ethylcyclopentadienyl", "Et": "ethyl", "CO": "carbonyl"}, "about": "Each species is calculated as one molecule in vacuum, in its lowest form found. Molecules are chosen to fill series, and some have never been made.", "note": "Ru(EtCp)Et(CO) has 1 further Ru–C contact at a bonding distance (2.25 Å) and 1 further Ru–H contact at a bonding distance (1.74 Å).", "series": ["The ions of Ru(EtCp)Et(CO)ₙ, in the gas"], "method": {"structure": "The lowest form found of the neutral, a singlet, from starts that the learned potential OrbMol-v2 proposed. It was relaxed in ωB97X-D3(BJ), in PySCF.", "cross_section": "The binary-encounter-Bethe (BEB) model of Kim and Rudd (Phys. Rev. A 50, 3954), a formula with no fitted constant, on the binding and kinetic energies of Hartree–Fock orbitals from PySCF 2.15.1. Those are in def2-TZVP. The level with the largest share (47%) of the orbital that ωB97X-D3(BJ)'s ion lacks is moved to ωB97M-V's vertical ionisation energy, as is any that lies above that, and the others keep Hartree–Fock's energies, which are often too deep. The rates depend strongly on those levels, so they're rougher than the peak. It's the total over all the ions that a collision gives, but leaves out excitation followed by autoionisation. Orbitals of like energies are listed together. Atoms beyond Ne have that basis uncontracted, and SBKJC core potentials, after Huo and Kim (Chem. Phys. Lett. 319, 576). Ionisation from those cores is left out.", "on_G₀W₀'s_levels": "The same sum, on ωB97X-D3(BJ)'s orbitals in that basis, with their binding energies from PySCF's G₀W₀ (density-fitted, by analytic continuation), and with no level moved. Each estimates a band of the photoelectron spectrum, without spin–orbit coupling, though beyond about 20 eV a real band often breaks up into satellites. Levels that DFT puts deeper than 40 eV only keep DFT's energies, and are marked so. A level's make-up is Löwdin's, in the free atoms' orbitals.", "dipole_and_polarisability": "ωB97M-V without its VV10 term, in PySCF, with all electrons in x2c-TZVPPall and diffuse functions. The polarisability is the electronic part alone, from the dipole in small static fields."}, "checks_against_measurements": ["On 1 measured peak cross section of a transition metal's compound, BEB on Hartree–Fock's levels is off by 0.30 Å² (2.0%), but that is too few to judge. BEB on G₀W₀'s levels is off by 9.7%.", "The rates, and the cross sections away from the peak, aren't checked.", "On 23 measured first photoelectron bands of transition metals' compounds (mostly closed shells), G₀W₀ is off by a mean of 0.25 eV (2.6%) and at most 0.7 eV, which passes the limit of 5% that was set beforehand. Their deeper levels aren't checked.", "On 16 measured polarisabilities (of hydrides, halides, three metallocenes and OsO4), ωB97M-V is off by a mean of 0.31 Å³ (3.6%), which passes the limit of 6% that was set beforehand, as do its trends. It had no case like this one, so this counts as unchecked."], "vertical_ionisation_energy_eV": {"ωB97M-V": 7.41, "PBE0-D3(BJ)": 7.33, "r²SCAN-D4": 7.3, "B2GP-PLYP-D3(BJ)": 7.56}, "Hartree–Fock_orbitals_[binding_eV,kinetic_eV,electrons]": [[8.1, 36.1, 2], [9.1, 44.3, 2], [10.0, 54.9, 2, "moved to the ionisation energy"], [10.3, 51.9, 2], [10.5, 51.5, 2], [10.8, 49.7, 2], [13.2, 31.9, 2], [13.5, 32.8, 6], [14.3, 30.0, 2], [14.7, 33.8, 4], [15.1, 33.5, 2], [15.4, 33.5, 2], [16.0, 31.7, 4], [16.4, 42.5, 2], [16.6, 36.4, 2], [16.7, 47.9, 2], [17.2, 32.5, 2], [17.4, 41.8, 2], [18.9, 31.3, 2], [20.0, 32.4, 2], [20.5, 35.9, 2], [21.2, 66.9, 2], [22.3, 33.2, 2], [23.2, 35.9, 2], [26.2, 40.6, 4], [27.9, 36.2, 2], [28.7, 36.5, 2], [32.2, 38.5, 2], [40.0, 76.9, 2], [59.7, 59.5, 6], [87.1, 37.2, 2], [306.1, 435.9, 20], [561.1, 794.4, 2]], "BEB_cross_section_Å²": {"8 eV": 0.106, "10 eV": 0.987, "12 eV": 2.39, "15 eV": 4.87, "20 eV": 10.7, "30 eV": 19.8, "50 eV": 27.6, "70 eV": 29.5, "100 eV": 29.0, "200 eV": 23.3, "500 eV": 13.9, "1000 eV": 8.44}, "its_peak": {"eV": 77, "Å²": 29.6}, "BEB_rate_coefficient_for_Maxwellian_electrons_m³_per_s": {"kT = 2 eV": {"value": 1.3e-15, "with_the_methods'_highest_and_lowest_ionisation_energies": [1.2e-15, 1.3e-15]}, "kT = 3 eV": {"value": 7.8e-15, "with_the_methods'_highest_and_lowest_ionisation_energies": [7.7e-15, 8e-15]}, "kT = 5 eV": {"value": 4.3e-14, "with_the_methods'_highest_and_lowest_ionisation_energies": [4.2e-14, 4.3e-14]}, "kT = 10 eV": {"value": 2.1e-13, "with_the_methods'_highest_and_lowest_ionisation_energies": [2e-13, 2.1e-13]}}, "on_G₀W₀'s_levels": {"G₀W₀_levels_[binding_eV,kinetic_eV,electrons,make-up]": [[7.5, 44.7, 2, "53% C 2p, 30% Ru 4d"], [7.6, 57.3, 2, "72% Ru 4d"], [8.3, 57.6, 2, "66% Ru 4d, 21% C 2p"], [8.9, 50.7, 2, "53% Ru 4d, 38% C 2p"], [9.4, 41.1, 2, "64% C 2p, 23% Ru 4d"], [10.1, 42.6, 2, "59% C 2p, 34% Ru 4d"], [12.4, 33.6, 4, "64% C 2p, 32% H 1s"], [12.5, 34.8, 2, "75% C 2p"], [12.6, 30.9, 2, "55% C 2p, 39% H 1s"], [13.1, 32.4, 2, "72% C 2p"], [13.4, 35.7, 4, "71% C 2p, 21% H 1s"], [13.9, 33.9, 4, "69% C 2p, 22% H 1s"], [14.6, 35.7, 4, "57% C 2p"], [14.6, 48.0, 4, "51% O 2p, 38% C 2p"], [14.8, 40.8, 2, "43% C 2p"], [15.6, 29.7, 4, "61% C 2p, 21% H 1s"], [16.9, 32.8, 2, "60% C 2p, 20% H 1s"], [17.8, 48.0, 4, "31% C 2p, 20% C 2s"], [18.2, 37.6, 2, "48% C 2p, 24% C 2s"], [19.8, 34.2, 2, "37% C 2s, 35% H 1s"], [20.5, 36.7, 2, "37% C 2s, 31% C 2p"], [22.6, 41.5, 4, "53% C 2s, 29% C 2p"], [24.1, 37.1, 2, "60% C 2s, 26% H 1s"], [24.7, 37.4, 2, "60% C 2s, 20% C 2p"], [27.1, 39.2, 2, "63% C 2s, 24% C 2p"], [33.3, 78.0, 2, "58% O 2s"], [52.7, 59.9, 6, "97% Ru 4p", "DFT's"], [76.2, 37.4, 2, "93% Ru 4s", "DFT's"], [280.1, 435.5, 20, "99% C 1s", "DFT's"], [524.1, 793.7, 2, "100% O 1s", "DFT's"]], "BEB_cross_section_Å²": {"8 eV": 0.169, "10 eV": 1.41, "12 eV": 3.13, "15 eV": 6.64, "20 eV": 13.9, "30 eV": 24.4, "50 eV": 32.7, "70 eV": 34.4, "100 eV": 33.4, "200 eV": 26.6, "500 eV": 15.6, "1000 eV": 9.48}, "its_peak": {"eV": 73, "Å²": 34.4}, "BEB_rate_coefficient_for_Maxwellian_electrons_m³_per_s": {"kT = 2 eV": 1.8e-15, "kT = 3 eV": 1e-14, "kT = 5 eV": 5.6e-14, "kT = 10 eV": 2.6e-13}, "agreement": "Its first level, at 7.52 eV, is 1% above ωB97M-V's vertical ionisation energy without its spin–orbit shift. Its peak is 16% above that on Hartree–Fock's levels, and its rate at kT = 3 eV is 34% above theirs."}, "in_ωB97M-V": {"dipole_moment_D": 2.33, "mean_polarisability_Å³": 22.1}, "atoms_in_ωB97X-D3(BJ)_Å": "Ru 0.000 0.000 0.000; C 0.403 2.189 -0.069; C 0.073 1.817 1.262; C 0.910 2.001 2.501; C 2.416 1.959 2.257; C -1.270 1.278 1.239; C -1.763 1.364 -0.096; C -0.730 1.897 -0.913; H 1.339 2.641 -0.394; H 0.634 2.967 2.960; H 0.626 1.226 3.230; H 2.968 2.073 3.202; H 2.739 2.770 1.585; H 2.709 1.002 1.797; H -1.825 0.930 2.109; H -2.742 1.030 -0.435; H -0.792 2.080 -1.986; C 0.467 -1.320 -1.767; C -0.824 -1.571 -1.087; H 1.193 -0.501 -1.164; H 1.187 -2.150 -1.756; H 0.412 -0.864 -2.764; H -0.938 -2.551 -0.612; H -1.720 -1.285 -1.652; C 0.697 -1.168 1.261; O 1.114 -1.835 2.104", "run_times": ["ωB97X-D3(BJ) relaxations of a neutral species, with its vibrations, and its single points in four functionals and with spin–orbit coupling, and its ions at that structure, its Hartree–Fock orbitals and its dipole in small fields, in PySCF (26 atoms): 1,940 s on 16 vCPUs (Intel Xeon).", "ωB97X-D3(BJ) single points of a neutral and its cation, with the neutral's Hartree–Fock orbitals and G0W0 levels, in PySCF (26 atoms): 403 s on 16 vCPUs (Intel Xeon)."]}